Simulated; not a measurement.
{"material": "amorphous Ga₀.₈Sc₀.₂O₁.₅ on 4H-SiC", "family": "amorphous insulators on GaN and silicon carbide", "design": {"channel": "4H-SiC", "host": "Ga", "guest": "Sc", "share": 0.2, "nitrogen": 0}, "what": "one cell of amorphous Ga₀.₈Sc₀.₂O₁.₅", "formula": "Ga40Sc10O75", "method": "Quenched from the melt with the learned potential PET-MAD, which also gave the vibrations, and relaxed with its cell in r²SCAN (our DFT code). The gap with vibrations is from one snapshot, so its difference from the gap at rest is noisy. A gap is at Γ. It passes over one filled level for every 20 anions, and up to as many empty ones that are spread over fewer than ten atoms. The optical permittivity is from r²SCAN in VASP.", "check_against_measurements": {"summary": "Barriers for holes were compared with 18 photoemission values from three groups, mostly of simple oxides on GaN. A change of insulator within one group's values was 0.63 eV off, against 1.03 eV for predicting no change, but among the metal oxides alone it was hardly better than predicting no change. Barriers for electrons failed the same check (1.6 eV off, no better than no change), and oxynitrides, the interface's own dipole and the other properties are unchecked.", "properties": {"barrier for holes": {"bar": "missed, with an error in a change of 0.63 eV, where 0.5 was allowed and predicting no change gives 1.03", "least_change_taken_as_resolved": "0.65 eV"}}, "failed": {"barrier for electrons": "an error in a change of 1.63 eV, against a bar of 0.50 and 1.60 for predicting no change"}}, "known_limit": "Against 12 measured cases on GaN and SiC, ten of this method's conduction edges were within about 0.8 eV, as often high as low. MgO's was about 3 eV too low, and that of an oxide of Al and Ti 1.5 eV too high. So a change in the barrier for electrons between insulators was no better than predicting none.", "caveats": ["By our own rule, a cell is partly crystallised if its cations' strongest Bragg peak is over half a perfect crystal's. Glassy ones have 0.15 to 0.4 of it, and some lie between.", "The hybrid's gaps of these glasses can miss those of real films by about 2 eV either way. Silica's is 9.9 eV against a measured 8.9 (Afanas'ev and Stesmans, 2000), and MgO's barriers on GaN are 2.3 eV for holes and 0.1 for electrons, against a measured 1.2 and 2.8 (Supardan and colleagues, 2019)."], "quench_ps": 14.7, "partly_crystallised": false, "density_g_cm3": 4.843, "optical_permittivity_zz": 3.579, "gap_ev": {"r2scan": 3.16, "hse06": 4.287, "dielectric_dependent_pbe0": 5.316, "dielectric_dependent_pbe0_with_vibrations": 5.303}, "cations": {"Ga": {"anions_around": 4.45, "median_bond_angstrom": 1.872}, "Sc": {"anions_around": 6.0, "median_bond_angstrom": 2.115}}, "largest_force_left_ev_angstrom": 0.051, "structure_from_learned_potential": {"lattice_angstrom": [[11.515, 0.0, 0.0], [0.0, 11.515, 0.0], [0.0, 0.0, 11.515]], "sites_fractional": [["Sc", 0.477, 0.0906, 0.9292], ["O", 0.6977, 0.2008, 0.2398], ["O", 0.0175, 0.7001, 0.6481], ["O", 0.0292, 0.4595, 0.7388], ["O", 0.4637, 0.6155, 0.1804], ["O", 0.697, 0.374, 0.1027], ["O", 0.5098, 0.7817, 0.6166], ["Ga", 0.0176, 0.616, 0.7884], ["O", 0.4867, 0.2383, 0.8264], ["O", 0.6196, 0.0214, 0.0053], ["O", 0.8605, 0.3678, 0.6005], ["O", 0.302, 0.7035, 0.483], ["O", 0.8632, 0.6715, 0.8176], ["O", 0.2198, 0.8552, 0.978], ["Ga", 0.6514, 0.7203, 0.6474], ["O", 0.8085, 0.788, 0.2749], ["Ga", 0.8259, 0.4161, 0.0189], ["Ga", 0.1455, 0.9753, 0.9041], ["Sc", 0.7207, 0.5773, 0.8359], ["Sc", 0.8671, 0.0456, 0.7783], ["O", 0.0997, 0.0611, 0.0338], ["Ga", 0.3108, 0.2518, 0.558], ["Ga", 0.0742, 0.0468, 0.2023], ["Ga", 0.3521, 0.0428, 0.3506], ["Ga", 0.5632, 0.9246, 0.14], ["Sc", 0.7653, 0.6844, 0.1095], ["Ga", 0.2899, 0.9022, 0.1206], ["O", 0.9763, 0.2004, 0.7451], ["O", 0.6197, 0.7385, 0.8085], ["Ga", 0.7285, 0.3267, 0.5213], ["Ga", 0.1046, 0.1882, 0.4023], ["Ga", 0.9174, 0.7098, 0.5275], ["O", 0.1946, 0.6301, 0.7749], ["O", 0.716, 0.1773, 0.4622], ["Sc", 0.7461, 0.1284, 0.0861], ["Sc", 0.1911, 0.7425, 0.6183], ["Ga", 0.725, 0.3546, 0.2642], ["O", 0.0076, 0.804, 0.4323], ["O", 0.8695, 0.8116, 0.0487], ["O", 0.675, 0.9622, 0.4418], ["Ga", 0.1969, 0.3646, 0.0147], ["O", 0.2332, 0.1294, 0.4819], ["Ga", 0.4236, 0.3864, 0.8504], ["O", 0.309, 0.3246, 0.1209], ["Sc", 0.0202, 0.4489, 0.5439], ["O", 0.0253, 0.8935, 0.207], ["Ga", 0.0138, 0.9546, 0.5015], ["O", 0.7635, 0.756, 0.5362], ["O", 0.0979, 0.2094, 0.2372], ["O", 0.238, 0.004, 0.2385], ["Ga", 0.979, 0.162, 0.9989], ["Ga", 0.3557, 0.3623, 0.2915], ["O", 0.8893, 0.9941, 0.5975], ["Ga", 0.7027, 0.8131, 0.3894], ["Ga", 0.135, 0.2123, 0.7825], ["O", 0.0045, 0.9313, 0.8394], ["O", 0.142, 0.9163, 0.5831], ["O", 0.3648, 0.1978, 0.296], ["O", 0.7297, 0.5823, 0.2544], ["Ga", 0.5347, 0.3731, 0.0873], ["O", 0.0532, 0.6817, 0.9366], ["O", 0.5079, 0.4009, 0.2445], ["Ga", 0.5532, 0.1922, 0.6849], ["Ga", 0.0037, 0.3313, 0.1995], ["O", 0.3774, 0.9409, 0.471], ["O", 0.8861, 0.399, 0.2814], ["O", 0.9251, 0.569, 0.4544], ["O", 0.8891, 0.5538, 0.0663], ["Ga", 0.7476, 0.0514, 0.5538], ["Ga", 0.4456, 0.8012, 0.772], ["O", 0.0896, 0.4342, 0.1108], ["O", 0.3437, 0.3678, 0.4591], ["O", 0.6339, 0.7992, 0.0474], ["O", 0.7094, 0.9792, 0.2026], ["O", 0.9055, 0.2858, 0.0774], ["Ga", 0.4371, 0.7912, 0.4711], ["O", 0.3051, 0.8442, 0.7063], ["O", 0.4013, 0.4602, 0.7073], ["Ga", 0.3045, 0.6299, 0.1984], ["O", 0.503, 0.9403, 0.8327], ["Ga", 0.0822, 0.7731, 0.2892], ["O", 0.6518, 0.5601, 0.6687], ["O", 0.6712, 0.5917, 0.9955], ["Ga", 0.9073, 0.3454, 0.7529], ["O", 0.4167, 0.144, 0.616], ["O", 0.3474, 0.0539, 0.038], ["O", 0.5591, 0.7447, 0.3736], ["Sc", 0.2876, 0.9983, 0.6237], ["O", 0.2348, 0.7691, 0.2383], ["Ga", 0.6436, 0.8837, 0.9015], ["O", 0.0157, 0.6361, 0.2344], ["O", 0.4911, 0.4663, 0.967], ["Ga", 0.3103, 0.5365, 0.4656], ["O", 0.9049, 0.0695, 0.1437], ["O", 0.2656, 0.4116, 0.878], ["Ga", 0.2324, 0.699, 0.9233], ["O", 0.784, 0.9034, 0.8333], ["O", 0.8382, 0.1318, 0.9264], ["O", 0.5988, 0.3321, 0.619], ["O", 0.681, 0.4208, 0.4027], ["O", 0.3945, 0.7011, 0.8897], ["O", 0.2804, 0.5115, 0.3058], ["O", 0.6887, 0.1027, 0.6952], ["O", 0.2108, 0.3055, 0.6754], ["Ga", 0.8653, 0.9114, 0.1782], ["Ga", 0.6461, 0.0787, 0.3279], ["O", 0.8082, 0.4137, 0.8587], ["Ga", 0.9094, 0.8122, 0.8956], ["Ga", 0.2271, 0.4706, 0.7239], ["O", 0.4324, 0.8364, 0.1108], ["Ga", 0.5278, 0.4763, 0.6093], ["O", 0.1865, 0.5285, 0.572], ["O", 0.5121, 0.2165, 0.0617], ["O", 0.0712, 0.3327, 0.4428], ["Sc", 0.5671, 0.5588, 0.3226], ["O", 0.2239, 0.6067, 0.0593], ["O", 0.0167, 0.0579, 0.3827], ["Sc", 0.5078, 0.6668, 0.0205], ["Ga", 0.8837, 0.5609, 0.2999], ["Ga", 0.051, 0.5912, 0.0782], ["O", 0.0971, 0.2646, 0.9309], ["O", 0.2117, 0.0708, 0.788], ["Ga", 0.3735, 0.1743, 0.1379], ["O", 0.4774, 0.5483, 0.478], ["O", 0.5012, 0.0218, 0.2682]]}, "structure_after_r2scan": {"lattice_angstrom": [[11.409, 0.087, 0.125], [0.087, 11.607, -0.058], [0.125, -0.058, 11.493]], "sites_fractional": [["Sc", 0.4783, 0.0906, 0.9264], ["O", 0.694, 0.2016, 0.2408], ["O", 0.0164, 0.7029, 0.6504], ["O", 0.0278, 0.4599, 0.7378], ["O", 0.4629, 0.6166, 0.1814], ["O", 0.697, 0.3762, 0.1031], ["O", 0.5068, 0.7799, 0.6181], ["Ga", 0.0185, 0.6152, 0.7884], ["O", 0.4821, 0.2378, 0.8256], ["O", 0.619, 0.0181, 0.0046], ["O", 0.8633, 0.3648, 0.5982], ["O", 0.3004, 0.7033, 0.4856], ["O", 0.863, 0.6701, 0.8211], ["O", 0.2198, 0.8547, 0.9791], ["Ga", 0.6491, 0.7168, 0.6476], ["O", 0.8068, 0.79, 0.2728], ["Ga", 0.8275, 0.4152, 0.0183], ["Ga", 0.1481, 0.9744, 0.9033], ["Sc", 0.7198, 0.576, 0.837], ["Sc", 0.8704, 0.044, 0.7787], ["O", 0.1, 0.0594, 0.0336], ["Ga", 0.3122, 0.2515, 0.5553], ["Ga", 0.0707, 0.0463, 0.2031], ["Ga", 0.3495, 0.0432, 0.3514], ["Ga", 0.5622, 0.9253, 0.1406], ["Sc", 0.7677, 0.6844, 0.1093], ["Ga", 0.2874, 0.9011, 0.1215], ["O", 0.9779, 0.2, 0.7446], ["O", 0.6208, 0.7375, 0.8093], ["Ga", 0.7316, 0.325, 0.519], ["Ga", 0.1072, 0.1896, 0.3982], ["Ga", 0.9182, 0.7118, 0.5297], ["O", 0.1961, 0.6298, 0.773], ["O", 0.7191, 0.1755, 0.4626], ["Sc", 0.7397, 0.1278, 0.0846], ["Sc", 0.1898, 0.7472, 0.6208], ["Ga", 0.7214, 0.354, 0.2634], ["O", 0.0064, 0.8057, 0.4334], ["O", 0.8707, 0.8117, 0.0479], ["O", 0.6748, 0.9629, 0.4426], ["Ga", 0.198, 0.362, 0.0148], ["O", 0.2341, 0.13, 0.4803], ["Ga", 0.4234, 0.3879, 0.8492], ["O", 0.3144, 0.3257, 0.1172], ["Sc", 0.0218, 0.4482, 0.5423], ["O", 0.0233, 0.8942, 0.2071], ["Ga", 0.0157, 0.9562, 0.499], ["O", 0.7618, 0.7563, 0.5368], ["O", 0.0977, 0.2078, 0.2337], ["O", 0.2357, 0.0023, 0.2407], ["Ga", 0.979, 0.1614, 0.0024], ["Ga", 0.3568, 0.3617, 0.2928], ["O", 0.8896, 0.9944, 0.5976], ["Ga", 0.7016, 0.8134, 0.391], ["Ga", 0.1367, 0.2126, 0.7828], ["O", 0.008, 0.9295, 0.8382], ["O", 0.1423, 0.9187, 0.5823], ["O", 0.3601, 0.1985, 0.2941], ["O", 0.7299, 0.5843, 0.2561], ["Ga", 0.5342, 0.3727, 0.0845], ["O", 0.0543, 0.6811, 0.9372], ["O", 0.5091, 0.4016, 0.2435], ["Ga", 0.5521, 0.1936, 0.683], ["Ga", 0.0047, 0.3323, 0.2014], ["O", 0.3765, 0.94, 0.4705], ["O", 0.8833, 0.3995, 0.2832], ["O", 0.9265, 0.5706, 0.457], ["O", 0.8905, 0.5522, 0.0616], ["Ga", 0.7468, 0.0505, 0.5548], ["Ga", 0.4421, 0.803, 0.7739], ["O", 0.0919, 0.4343, 0.1141], ["O", 0.3488, 0.3677, 0.4598], ["O", 0.6351, 0.7991, 0.0477], ["O", 0.7081, 0.9805, 0.201], ["O", 0.908, 0.288, 0.0789], ["Ga", 0.4349, 0.7908, 0.4729], ["O", 0.301, 0.848, 0.7107], ["O", 0.4021, 0.4605, 0.7068], ["Ga", 0.3018, 0.6278, 0.2], ["O", 0.5027, 0.939, 0.8332], ["Ga", 0.0772, 0.7726, 0.2873], ["O", 0.6525, 0.5586, 0.668], ["O", 0.6711, 0.5925, 0.9978], ["Ga", 0.9078, 0.3447, 0.7511], ["O", 0.4184, 0.1439, 0.612], ["O", 0.35, 0.0545, 0.0385], ["O", 0.559, 0.7447, 0.3744], ["Sc", 0.2875, 0.9998, 0.6242], ["O", 0.232, 0.7676, 0.2388], ["Ga", 0.6438, 0.8811, 0.901], ["O", 0.011, 0.6367, 0.2338], ["O", 0.4948, 0.4649, 0.9636], ["Ga", 0.3106, 0.5366, 0.4665], ["O", 0.9025, 0.0707, 0.1443], ["O", 0.2636, 0.4139, 0.8781], ["Ga", 0.2309, 0.698, 0.9237], ["O", 0.786, 0.9039, 0.8329], ["O", 0.8395, 0.1314, 0.928], ["O", 0.6008, 0.3316, 0.6199], ["O", 0.6793, 0.4201, 0.4046], ["O", 0.3945, 0.702, 0.8904], ["O", 0.2802, 0.511, 0.3074], ["O", 0.6867, 0.1022, 0.6973], ["O", 0.2108, 0.3054, 0.6747], ["Ga", 0.8635, 0.9126, 0.176], ["Ga", 0.6466, 0.0789, 0.3291], ["O", 0.8061, 0.4119, 0.8588], ["Ga", 0.911, 0.8121, 0.894], ["Ga", 0.228, 0.47, 0.7228], ["O", 0.4324, 0.8374, 0.1125], ["Ga", 0.53, 0.4756, 0.6065], ["O", 0.1856, 0.5251, 0.5719], ["O", 0.5194, 0.2149, 0.0609], ["O", 0.0749, 0.3354, 0.4346], ["Sc", 0.5654, 0.5611, 0.3212], ["O", 0.2241, 0.6067, 0.0597], ["O", 0.0184, 0.0605, 0.3826], ["Sc", 0.5074, 0.6703, 0.022], ["Ga", 0.882, 0.5593, 0.3044], ["Ga", 0.0513, 0.5893, 0.0782], ["O", 0.0997, 0.2624, 0.9329], ["O", 0.2133, 0.0711, 0.788], ["Ga", 0.3765, 0.1751, 0.1366], ["O", 0.4773, 0.5499, 0.4788], ["O", 0.5006, 0.023, 0.27]]}, "run_times": ["r²SCAN and HSE06 on the channel's crystal in our DFT code (8 atoms): 8 s on 16 vCPUs (Intel Xeon).", "melt, quench and vibrations of the glass with PET-MAD, 6 runs (125 atoms): 1,047 to 1,181 s each on 4 vCPUs (Intel Xeon).", "r²SCAN relaxation of the glass in our DFT code, 6 runs (125 atoms): 151 to 430 s each on 16 vCPUs (AMD EPYC, Intel Xeon).", "levels of the glass in our DFT code, once with HSE06 and twice with dielectric-dependent PBE0, 6 runs (125 atoms): 502 to 1,189 s each on 16 vCPUs (AMD EPYC, Intel Xeon).", "melt and quench of the insulator on the channel with PET-MAD, 10 runs (290 atoms): 743 to 1,878 s each on 16 vCPUs (AMD EPYC, Intel Xeon).", "r²SCAN relaxation of the stack in our DFT code, 10 runs (386 atoms): 214 to 629 s each on 16 vCPUs (AMD EPYC, Intel Xeon)."]}